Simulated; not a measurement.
{"formula": "Ba3Fe2PtO9", "space_group": "P6_3mc", "property": "magnetic ground state among collinear orders", "method": {"name": "r²SCAN+U (U = 2.5 eV on Fe)", "program": "dft", "known_error": "On oxides and halides with a U in our tests, it told rightly whether a magnet has a net moment or is an antiferromagnet in 158 of 184, missed measured ordered moments by 0.3 μB on average, and gave an order to 10 of 11 that really have none. Its competing phases and elements may have used any of our builds. Put on one zero, their energies agreed within 0.13 meV per atom in nine of ten, but about one magnetic run in fifty ended in another state."}, "notes": ["The moments are spins alone, and a site's is that within a sphere whose radius is about 0.4 of its atom's shortest bond.", "A label such as Fe1 counts that element's sites, in the structure's order.", "The values with spin–orbit coupling rest on a further run, with no atom moved and the spins started along c. All the others leave it out.", "The ground state's band edges weren't searched for again with spin–orbit coupling, so its gap with that may be too wide. The ground state's two gaps alone don't show whether spin–orbit coupling has inverted the bands.", "In our tests on oxides, the gap in r²SCAN with a U missed measured ones by 0.5 eV on average, and was about as often too wide as too narrow."], "caution": "Some of these results are doubtful; see the notes after them.", "values": {"magnetic_order": "antiferromagnetic", "kind_of_order_is_decided_in_this_method": true, "net_moment_μB_per_formula_unit": 0.0, "site_moments_μB": {"Fe1": [3.8, -3.8], "Fe2": [3.06, -3.06], "Pt": [0.17, -0.17], "O1": [0.13, -0.13], "O2": [0.07, -0.07], "O3": [0.06, -0.06]}, "with_spin_orbit": {"sizes_of_spin_moments_μB": {"Fe": {"from": 3.08, "to": 3.8}, "Pt": 0.16}}, "without_it_on_the_same_k_points": {"sizes_of_spin_moments_μB": {"Fe": {"from": 3.06, "to": 3.8}, "Pt": 0.17}}, "list_of_orders": [{"order": "the ground state's order (spins opposed in none of the Fe1–Fe2 pairs at 3.94 Å, all at 5.88 Å and all of the Fe1–Fe1 pairs at 7.05 Å)", "energy_meV_per_magnetic_atom": -3.7}, {"order": "parallel spins", "energy_meV_per_magnetic_atom": 0}, {"order": "spins opposed in 1/3 of the Fe1–Fe2 pairs at 3.94 Å, 2/3 at 5.88 Å and all of the Fe1–Fe1 pairs at 7.05 Å", "energy_meV_per_magnetic_atom": 28}, {"order": "spins opposed in all of the Fe1–Fe2 pairs at 3.94 Å, all at 5.88 Å and none of the Fe1–Fe1 pairs at 7.05 Å", "energy_meV_per_magnetic_atom": 86}]}, "structure": {"cell": {"a": 5.699, "c": 14.095}, "sites": [["Ba", "2a", 0, 0, 0], ["Ba", "2b", "1/3", "2/3", 0.1617], ["Ba", "2b", "1/3", "2/3", 0.8377], ["Fe", "2a", 0, 0, 0.2518], ["Fe", "2b", "1/3", "2/3", 0.5978], ["Pt", "2b", "1/3", "2/3", 0.4081], ["O", "6c", 0.1655, 0.8345, 0.3262], ["O", "6c", 0.1719, 0.8281, 0.6647], ["O", "6c", 0.483, 0.517, 0.5021]], "relaxed_in": "r²SCAN+U (U = 2.5 eV on Fe)", "starting_structure": "a guess, made by putting other elements into another crystal's structure, and relaxing or resizing it with learned potentials"}, "ground_state": {"method": "r²SCAN+U", "program": "dft", "energy_above_hull_meV_per_atom": 0}, "notes_on_the_results": {"notes": ["By their coarse meshes of k-points, the list's energies can be several meV off.", "Spins are parallel out to 5.70 Å, and opposed in all of the Fe1–Fe2 pairs at 5.88 Å and in none at 6.93 Å. The spins form (001) layers 2.2 to 4.9 Å apart, two up and two down. The pairs that O bridges at over 140° are Fe–O–Fe at 3.94 Å (175°), all parallel; and Fe–O–Pt at 3.96 Å (178°), all parallel.", "This is the lowest state found from 11 collinear starts. The list's distances and energies, per Fe, are from rougher runs with fewer k-points, on the structure relaxed from parallel spins. With the full k-points, and relaxed only where that promised a gain, this state lies 3.8 meV per Fe below parallel spins. Relaxing this order promised next to no gain, so its structure is the one to which the parallel start relaxed. The list leaves out further states, from +29 up.", "The electrons with a U may settle in several states, and this is the lowest that a search found in this cell."]}}